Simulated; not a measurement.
{"material": "amorphous Ge₀.₉Hf₀.₁O₁.₂₂N₀.₅₂ on 4H-SiC", "family": "amorphous insulators on GaN and silicon carbide", "design": {"channel": "4H-SiC", "host": "Ge", "guest": "Hf", "share": 0.1, "nitrogen": 0.3}, "what": "one cell of amorphous Ge₀.₉Hf₀.₁O₁.₂₂N₀.₅₂", "formula": "Hf4Ge38N22O51", "method": "Quenched from the melt with the learned potential PET-MAD, which also gave the vibrations, and relaxed with its cell in r²SCAN (our DFT code). The gap with vibrations is from one snapshot, so its difference from the gap at rest is noisy. A gap is at Γ. It passes over one filled level for every 20 anions, and up to as many empty ones that are spread over fewer than ten atoms. The optical permittivity is from r²SCAN in VASP.", "check_against_measurements": {"summary": "Barriers for holes were compared with 18 photoemission values from three groups, mostly of simple oxides on GaN. A change of insulator within one group's values was 0.63 eV off, against 1.03 eV for predicting no change, but among the metal oxides alone it was hardly better than predicting no change. Barriers for electrons failed the same check (1.6 eV off, no better than no change), and oxynitrides, the interface's own dipole and the other properties are unchecked.", "properties": {"barrier for holes": {"bar": "missed, with an error in a change of 0.63 eV, where 0.5 was allowed and predicting no change gives 1.03", "least_change_taken_as_resolved": "0.65 eV"}}, "failed": {"barrier for electrons": "an error in a change of 1.63 eV, against a bar of 0.50 and 1.60 for predicting no change"}}, "caveats": ["By our own rule, a cell is partly crystallised if its cations' strongest Bragg peak is over half a perfect crystal's. Glassy ones have 0.15 to 0.4 of it, and some lie between.", "The hybrid's gaps of these glasses can miss those of real films by about 2 eV either way. Silica's is 9.9 eV against a measured 8.9 (Afanas'ev and Stesmans, 2000), and MgO's barriers on GaN are 2.3 eV for holes and 0.1 for electrons, against a measured 1.2 and 2.8 (Supardan and colleagues, 2019)."], "caution": "Some of these results are doubtful; see the notes after them.", "quench_ps": 15.0, "partly_crystallised": false, "density_g_cm3": 4.432, "optical_permittivity_zz": 3.313, "gap_ev": {"r2scan": 2.502, "hse06": 3.57, "dielectric_dependent_pbe0": 4.812, "dielectric_dependent_pbe0_with_vibrations": 4.712}, "cations": {"Ge": {"anions_around": 4.079, "median_bond_angstrom": 1.805}, "Hf": {"anions_around": 5.5, "median_bond_angstrom": 2.078}}, "largest_force_left_ev_angstrom": 0.016, "structure_from_learned_potential": {"lattice_angstrom": [[11.982, 0.0, 0.0], [0.0, 11.982, 0.0], [0.0, 0.0, 11.982]], "sites_fractional": [["N", 0.7938, 0.106, 0.7283], ["Ge", 0.4603, 0.6632, 0.5979], ["Ge", 0.9714, 0.3765, 0.557], ["O", 0.5402, 0.3969, 0.2497], ["O", 0.8524, 0.7326, 0.888], ["N", 0.416, 0.365, 0.0386], ["O", 0.4752, 0.6208, 0.3398], ["Ge", 0.3305, 0.8044, 0.7625], ["O", 0.2945, 0.5052, 0.9238], ["N", 0.6461, 0.9589, 0.2895], ["N", 0.5329, 0.0342, 0.9076], ["O", 0.9414, 0.2068, 0.2941], ["O", 0.2295, 0.5741, 0.3886], ["O", 0.7306, 0.5406, 0.2723], ["N", 0.0743, 0.8159, 0.9766], ["Ge", 0.371, 0.8217, 0.059], ["O", 0.0861, 0.3974, 0.8747], ["O", 0.6346, 0.9594, 0.5539], ["O", 0.1865, 0.3117, 0.0684], ["Hf", 0.2404, 0.4322, 0.3119], ["Ge", 0.935, 0.1286, 0.0764], ["Ge", 0.1178, 0.9559, 0.034], ["Ge", 0.9453, 0.4308, 0.8054], ["O", 0.6201, 0.3651, 0.462], ["Ge", 0.7255, 0.7002, 0.5562], ["O", 0.3177, 0.0517, 0.2482], ["Ge", 0.2803, 0.9128, 0.2559], ["Ge", 0.8396, 0.5541, 0.3851], ["Ge", 0.471, 0.0734, 0.0458], ["O", 0.256, 0.1324, 0.4528], ["N", 0.3729, 0.6674, 0.7274], ["O", 0.6589, 0.3377, 0.6984], ["O", 0.088, 0.392, 0.2448], ["O", 0.8656, 0.8586, 0.2127], ["N", 0.4807, 0.5221, 0.5474], ["Ge", 0.1717, 0.3692, 0.75], ["O", 0.7051, 0.9271, 0.0396], ["O", 0.3764, 0.8016, 0.2213], ["O", 0.2268, 0.8461, 0.3677], ["Ge", 0.6191, 0.9019, 0.9247], ["N", 0.9282, 0.44, 0.4154], ["Ge", 0.8299, 0.8225, 0.7727], ["N", 0.0418, 0.431, 0.6796], ["O", 0.2381, 0.2571, 0.8579], ["Ge", 0.8285, 0.1174, 0.3083], ["N", 0.6863, 0.8777, 0.7907], ["N", 0.5323, 0.1635, 0.1515], ["O", 0.1857, 0.8192, 0.7385], ["Ge", 0.2021, 0.2518, 0.5182], ["Ge", 0.8239, 0.5909, 0.9038], ["Ge", 0.3537, 0.54, 0.0572], ["Ge", 0.1806, 0.1239, 0.807], ["N", 0.7328, 0.5572, 0.4989], ["O", 0.0554, 0.0505, 0.1245], ["O", 0.8308, 0.7501, 0.6444], ["Ge", 0.1399, 0.7022, 0.0587], ["O", 0.9258, 0.4948, 0.9512], ["Ge", 0.7116, 0.9311, 0.4313], ["Ge", 0.7221, 0.8804, 0.1783], ["O", 0.3449, 0.2771, 0.2644], ["O", 0.3791, 0.7484, 0.5124], ["O", 0.3113, 0.078, 0.7529], ["O", 0.0849, 0.751, 0.193], ["N", 0.1464, 0.0052, 0.8956], ["O", 0.8341, 0.532, 0.7691], ["Ge", 0.7073, 0.3988, 0.5706], ["Ge", 0.5922, 0.1045, 0.2806], ["O", 0.8697, 0.3084, 0.8288], ["O", 0.9226, 0.6713, 0.3566], ["O", 0.1072, 0.5616, 0.0647], ["O", 0.2001, 0.2455, 0.6635], ["O", 0.4906, 0.1241, 0.3863], ["Ge", 0.0853, 0.8766, 0.8329], ["O", 0.0438, 0.1425, 0.7543], ["Ge", 0.5661, 0.6245, 0.9598], ["O", 0.8337, 0.0166, 0.4157], ["Ge", 0.9992, 0.3284, 0.3433], ["N", 0.9497, 0.9163, 0.7729], ["O", 0.5183, 0.5422, 0.8485], ["Ge", 0.9179, 0.0694, 0.7994], ["O", 0.3099, 0.5069, 0.1906], ["O", 0.3427, 0.1318, 0.0034], ["O", 0.9519, 0.2725, 0.0726], ["Hf", 0.3322, 0.701, 0.364], ["N", 0.2929, 0.6921, 0.0373], ["Ge", 0.3751, 0.5393, 0.8069], ["O", 0.6657, 0.7431, 0.1793], ["N", 0.8367, 0.321, 0.5877], ["Ge", 0.7389, 0.6228, 0.1434], ["N", 0.7049, 0.5803, 0.0003], ["Ge", 0.3535, 0.1518, 0.3468], ["O", 0.4631, 0.9346, 0.0936], ["O", 0.3447, 0.8778, 0.8996], ["O", 0.2402, 0.9101, 0.1088], ["O", 0.5368, 0.7731, 0.9546], ["O", 0.9073, 0.0678, 0.9485], ["Ge", 0.5892, 0.8739, 0.6679], ["Ge", 0.3639, 0.4386, 0.5744], ["Ge", 0.7855, 0.2524, 0.7193], ["Ge", 0.4669, 0.3063, 0.1669], ["O", 0.7378, 0.787, 0.435], ["Ge", 0.4126, 1.0, 0.8207], ["N", 0.4445, 0.9013, 0.7099], ["N", 0.3094, 0.437, 0.7145], ["Hf", 0.0537, 0.4042, 0.0482], ["O", 0.8282, 0.0763, 0.1663], ["O", 0.4911, 0.5886, 0.0783], ["O", 0.8838, 0.6377, 0.1324], ["Hf", 0.579, 0.5, 0.371], ["Ge", 0.303, 0.2759, 0.9931], ["O", 0.7028, 0.1901, 0.324], ["N", 0.2975, 0.3602, 0.4707], ["Ge", 0.9445, 0.7354, 0.226], ["N", 0.0649, 0.2867, 0.4735], ["N", 0.5942, 0.7283, 0.6239]]}, "structure_after_r2scan": {"lattice_angstrom": [[11.9, 0.046, 0.109], [0.046, 12.119, 0.346], [0.109, 0.346, 11.957]], "sites_fractional": [["N", 0.7903, 0.1169, 0.7395], ["Ge", 0.4691, 0.6614, 0.6017], ["Ge", 0.9824, 0.3879, 0.5516], ["O", 0.5354, 0.3786, 0.2388], ["O", 0.8558, 0.7324, 0.886], ["N", 0.4222, 0.3338, 0.0184], ["O", 0.4458, 0.5937, 0.3278], ["Ge", 0.3352, 0.8014, 0.7679], ["O", 0.2977, 0.5201, 0.9322], ["N", 0.6446, 0.9514, 0.2879], ["N", 0.532, 0.0289, 0.9029], ["O", 0.9444, 0.2026, 0.3197], ["O", 0.2136, 0.5714, 0.3799], ["O", 0.7198, 0.5427, 0.2768], ["N", 0.068, 0.8257, 0.9805], ["Ge", 0.3558, 0.8329, 0.069], ["O", 0.0936, 0.4094, 0.8734], ["O", 0.6369, 0.9561, 0.5488], ["O", 0.1814, 0.2975, 0.0632], ["Hf", 0.2349, 0.4305, 0.3189], ["Ge", 0.938, 0.1381, 0.0721], ["Ge", 0.1113, 0.9639, 0.0304], ["Ge", 0.9522, 0.4366, 0.8045], ["O", 0.6409, 0.3763, 0.4569], ["Ge", 0.7343, 0.6996, 0.5646], ["O", 0.2977, 0.0463, 0.2595], ["Ge", 0.2598, 0.9099, 0.2662], ["Ge", 0.8324, 0.555, 0.3874], ["Ge", 0.4707, 0.0678, 0.0407], ["O", 0.2576, 0.1349, 0.465], ["N", 0.3738, 0.6664, 0.7287], ["O", 0.6671, 0.3489, 0.7003], ["O", 0.0855, 0.3944, 0.2341], ["O", 0.8584, 0.8595, 0.2077], ["N", 0.4929, 0.524, 0.5517], ["Ge", 0.1775, 0.3732, 0.7514], ["O", 0.7042, 0.9287, 0.0356], ["O", 0.3635, 0.8054, 0.2323], ["O", 0.2047, 0.835, 0.3768], ["Ge", 0.6218, 0.9001, 0.9202], ["N", 0.9237, 0.4405, 0.4066], ["Ge", 0.8346, 0.828, 0.7693], ["N", 0.0496, 0.4355, 0.6756], ["O", 0.2313, 0.2519, 0.8565], ["Ge", 0.8278, 0.1186, 0.3081], ["N", 0.6911, 0.8828, 0.7853], ["N", 0.5254, 0.1507, 0.1495], ["O", 0.1884, 0.816, 0.7477], ["Ge", 0.2178, 0.2603, 0.5185], ["Ge", 0.8278, 0.5911, 0.9049], ["Ge", 0.3391, 0.565, 0.0633], ["Ge", 0.1825, 0.1267, 0.7957], ["N", 0.7504, 0.5608, 0.517], ["O", 0.0577, 0.0579, 0.1221], ["O", 0.8386, 0.7611, 0.6422], ["Ge", 0.1266, 0.7077, 0.0624], ["O", 0.9283, 0.4938, 0.9538], ["Ge", 0.7134, 0.9237, 0.4274], ["Ge", 0.7138, 0.8771, 0.1756], ["O", 0.3389, 0.268, 0.2663], ["O", 0.3896, 0.7415, 0.5056], ["O", 0.3167, 0.0818, 0.7456], ["O", 0.0781, 0.7495, 0.1975], ["N", 0.1497, 0.0069, 0.8892], ["O", 0.8414, 0.5396, 0.7698], ["Ge", 0.7186, 0.4106, 0.5711], ["Ge", 0.5882, 0.0935, 0.2777], ["O", 0.8782, 0.314, 0.8324], ["O", 0.9146, 0.6724, 0.3602], ["O", 0.106, 0.5673, 0.0612], ["O", 0.2053, 0.2538, 0.6631], ["O", 0.4852, 0.1064, 0.3853], ["Ge", 0.0869, 0.8822, 0.8331], ["O", 0.0455, 0.1427, 0.7411], ["Ge", 0.5671, 0.6234, 0.9579], ["O", 0.835, 0.0079, 0.4099], ["Ge", 0.9965, 0.3321, 0.338], ["N", 0.9516, 0.9233, 0.7723], ["O", 0.5264, 0.5419, 0.8487], ["Ge", 0.9193, 0.0731, 0.7969], ["O", 0.3013, 0.4804, 0.1775], ["O", 0.3347, 0.1123, 0.0004], ["O", 0.9495, 0.2802, 0.0764], ["Hf", 0.3214, 0.6959, 0.3694], ["N", 0.2818, 0.7047, 0.0541], ["Ge", 0.3817, 0.5371, 0.8125], ["O", 0.6585, 0.7414, 0.1774], ["N", 0.8491, 0.3299, 0.5923], ["Ge", 0.7355, 0.6251, 0.1427], ["N", 0.706, 0.5802, 0.0036], ["Ge", 0.3486, 0.1413, 0.3488], ["O", 0.4628, 0.9277, 0.0942], ["O", 0.3437, 0.8748, 0.9034], ["O", 0.2303, 0.9156, 0.1146], ["O", 0.5461, 0.7696, 0.9435], ["O", 0.9209, 0.074, 0.948], ["Ge", 0.5919, 0.8718, 0.6681], ["Ge", 0.3783, 0.4378, 0.582], ["Ge", 0.7931, 0.2617, 0.7258], ["Ge", 0.4579, 0.2933, 0.157], ["O", 0.7369, 0.7814, 0.4353], ["Ge", 0.4119, 0.9976, 0.8189], ["N", 0.4465, 0.8994, 0.7126], ["N", 0.3192, 0.4363, 0.7228], ["Hf", 0.0597, 0.4057, 0.0507], ["O", 0.8307, 0.0887, 0.1659], ["O", 0.484, 0.5865, 0.0755], ["O", 0.8812, 0.6406, 0.1373], ["Hf", 0.5638, 0.4817, 0.3524], ["Ge", 0.3001, 0.2583, 0.9912], ["O", 0.6951, 0.1798, 0.3233], ["N", 0.3235, 0.3637, 0.4733], ["Ge", 0.9361, 0.7375, 0.2281], ["N", 0.0922, 0.3221, 0.4583], ["N", 0.6004, 0.7269, 0.6324]]}, "notes_on_the_results": {"known_limit": "Against 12 measured cases on GaN and SiC, ten of this method's conduction edges were within about 0.8 eV, as often high as low. MgO's was about 3 eV too low, and that of an oxide of Al and Ti 1.5 eV too high. So a change in the barrier for electrons between insulators was no better than predicting none. "}, "run_times": ["r²SCAN and HSE06 on the channel's crystal in our DFT code (8 atoms): 8 s on 16 vCPUs (Intel Xeon).", "melt, quench and vibrations of the glass with PET-MAD, 6 runs (115 atoms): 2,182 to 2,386 s each on 4 vCPUs (AMD EPYC).", "r²SCAN relaxation of the glass in our DFT code, 6 runs (115 atoms): 84 to 651 s each on 16 vCPUs (AMD EPYC, Intel Xeon).", "levels of the glass in our DFT code, once with HSE06 and twice with dielectric-dependent PBE0, 6 runs (115 atoms): 529 to 920 s each on 16 vCPUs (AMD EPYC, Intel Xeon).", "melt and quench of the insulator on the channel with PET-MAD, 10 runs (288 atoms): 850 to 1,805 s each on 16 vCPUs (AMD EPYC, Intel Xeon).", "r²SCAN relaxation of the stack in our DFT code, 10 runs (384 atoms): 177 to 505 s each on 16 vCPUs (AMD EPYC)."]}